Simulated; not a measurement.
{"formula": "TlCuCl2F", "space_group": "I4/mcm", "property": "effective masses", "method": {"name": "r²SCAN without spin–orbit coupling or phonons, as the bare bands' conductivity masses, averaged over each edge's carriers at 300 K", "program": "The DFT code and BoltzTraP2 26.3.1"}, "notes": ["A carrier's mass is the harmonic mean over directions.", "The distance to the next band is the least at one k-point, among the states within 0.1 eV of the edge.", "The moments are held in their order, which a real crystal may have lost at 300 K. Another order, even of nearly the same energy, can halve or double a heavy mass.", "The remaining notes are on the crystal's structure and ground state.", "r²SCAN binds monovalent Cu in halides too weakly against divalent Cu and the metal, by 0.3 to 0.5 eV for each Cu atom in our tests against measurement. So it makes the real CuCl, CuBr and CuI unstable, and halides with less Cu too stable.", "r²SCAN can choose the wrong magnetic order, or give one to a crystal that really has none."], "caution": "Some of these results are doubtful; see the notes after them.", "values": {"electron_mass_mₑ": 3.0, "electron_masses_by_direction_mₑ": {"in the ab plane": 9.1, "along c": 1.3}, "electron_density_of_states_mass_mₑ": 8.5, "effective_density_of_conduction_states_at_300_K_per_cm3": 6.2e+20, "distance_to_the_next_conduction_band_of_its_spin_eV": 0.0, "hole_mass_mₑ": 0.58, "hole_masses_by_direction_mₑ": {"in the ab plane": 0.55, "along c": 0.64}, "hole_density_of_states_mass_mₑ": 0.56, "effective_density_of_valence_states_at_300_K_per_cm3": 1.1e+19, "distance_to_the_next_valence_band_of_its_spin_eV": 0.46}, "structure": {"cell": {"a": 7.415, "c": 7.683}, "sites": [["Tl", "4a", 0, 0, 0.25], ["Cu", "4d", 0, 0.5, 0], ["Cl", "8h", 0.2148, 0.7148, 0], ["F", "4b", 0, 0.5, 0.25]], "relaxed_in": "r²SCAN", "starting_structure": "a calculated one, made by putting other elements into a structure from the Materials Project or the Crystallography Open Database and relaxing it with the learned potential PET-OMat"}, "ground_state": {"method": "r²SCAN", "program": "dft", "energy_above_hull_meV_per_atom": 9, "magnetic_order": "antiferromagnetic"}, "notes_on_the_results": {"notes": ["The gap of these bands, 0.64 eV, is well under HSE06's, 2.18, but HSE06 can overstate the gaps of such compounds, so either may be the nearer.", "The magnetic cell is twice as large as the crystal's primitive cell. That folds the bands, so the next band can be the same one, brought from another wavevector.", "The remaining notes are on the crystal's structure and ground state.", "Without a U, the gap in r²SCAN of a compound with moments on an open d shell can be several times too narrow."], "on_the_method": {"known_error": "We have no test on magnets or on bands as narrow as its electrons', whose masses depend strongly on the functional, and whose real carriers often hop as small polarons."}}, "run_times": {"this_property": ["r²SCAN single point with band energies, 6 runs (20 atoms, 5×5×5 k-mesh, spin-polarised): from 15 s (bands at 1 k-point) to 2.8 min (bands at 320 k-points) on 16 vCPUs (Intel Xeon), summing to 7.0 min.", "BoltzTraP2, band interpolation and Boltzmann transport (20 atoms, 6 bands, 316 irreducible k-points): 6 s on 4 vCPUs (AMD EPYC).", "Together these used 1.9 vCPU-hours."]}}